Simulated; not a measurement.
{"material": "amorphous As₁₆In₈Te₇₆", "nominal_atomic_percent": {"As": 16.0, "In": 8.0, "Te": 76.0}, "how_its_cells_were_made": "A learned potential (a NEP) cooled 6 melts of about 100 atoms (starting temperature 1200 K) at 0.7 K/ps, under 0.3 GPa, and another, PET-MAD, annealed them. VASP, in r²SCAN+rVV10 without spin, then relaxed each glass's atoms and volume at 0 K. The melts were cooled under a load, which was chosen to bring six trial glasses near their measured densities. So fast a quench leaves more disorder than a real glass has, and the composition may really crystallise or unmix.", "cell": "Number 4 of 6. One cell's values scatter about the glass's.", "atoms_in_the_cell": {"As": 16, "In": 8, "Te": 76}, "structure": {"method": "A learned potential's quench, last relaxed in r²SCAN+rVV10 by our DFT code.", "cubic_cell_side_angstrom": 15.218, "positions_angstrom": {"As": [[5.56, 2.27, 4.39], [6.32, 3.21, 0.58], [1.2, 13.38, 13.01], [11.01, 10.53, 14.8], [9.27, 13.73, 13.32], [13.95, 5.07, 2.59], [2.45, 6.55, 12.08], [4.8, 0.57, 6.05], [12.65, 4.5, 14.21], [7.21, 3.87, 13.55], [10.19, 4.46, 13.81], [0.36, 5.35, 11.47], [6.96, 0.81, 0.62], [6.78, 6.53, 9.76], [2.77, 7.71, 9.94], [10.89, 13.02, 15.19]], "In": [[11.55, 3.35, 7.62], [7.43, 12.27, 1.56], [13.77, 0.59, 14.33], [6.72, 6.08, 2.85], [10.48, 13.42, 8.6], [0.6, 5.91, 7.02], [11.33, 11.46, 4.78], [2.32, 3.23, 2.14]], "Te": [[9.64, 6.77, 14.96], [2.01, 3.71, 10.24], [15.08, 2.76, 3.79], [6.7, 11.74, 9.82], [8.83, 11.22, 6.09], [4.79, 0.13, 14.41], [10.43, 10.86, 12.19], [13.68, 12.0, 11.98], [13.49, 8.06, 13.05], [5.34, 0.97, 11.86], [14.29, 6.54, 9.41], [4.67, 10.11, 2.16], [4.91, 3.65, 12.26], [8.36, 3.91, 2.11], [12.76, 9.78, 6.74], [2.8, 5.77, 3.29], [8.93, 0.98, 14.15], [13.16, 6.19, 4.89], [10.31, 10.6, 8.36], [2.92, 13.09, 11.16], [1.14, 3.82, 14.88], [9.79, 13.54, 2.24], [2.51, 12.05, 14.83], [8.01, 1.4, 4.1], [1.16, 1.26, 13.6], [3.29, 10.88, 7.14], [4.0, 10.37, 13.12], [14.66, 12.34, 7.35], [1.63, 8.21, 5.82], [3.29, 5.53, 8.49], [14.48, 8.85, 4.45], [13.91, 2.54, 8.85], [8.14, 14.07, 10.07], [1.15, 10.59, 8.96], [1.54, 0.04, 9.97], [5.2, 8.55, 10.53], [13.25, 13.75, 9.58], [12.65, 2.66, 11.35], [7.09, 14.51, 5.86], [0.66, 6.61, 1.64], [11.27, 3.71, 4.81], [3.96, 1.04, 2.67], [13.7, 10.49, 14.58], [7.97, 9.52, 0.88], [2.0, 10.26, 2.95], [0.82, 3.13, 6.35], [5.68, 12.32, 3.73], [11.24, 6.18, 7.93], [7.21, 3.42, 7.65], [5.37, 5.2, 5.22], [12.41, 2.51, 0.66], [1.51, 12.74, 3.93], [9.26, 5.55, 6.01], [10.38, 7.73, 3.97], [12.81, 13.83, 5.03], [9.35, 1.94, 8.7], [6.84, 6.47, 13.96], [4.76, 12.99, 8.17], [1.62, 8.81, 13.19], [10.8, 0.02, 6.46], [8.9, 7.48, 11.02], [1.13, 14.35, 1.7], [13.73, 9.5, 10.49], [6.8, 12.76, 13.89], [7.86, 10.18, 12.97], [4.99, 1.92, 8.33], [11.83, 9.73, 2.61], [7.69, 8.67, 3.6], [4.82, 6.39, 0.81], [12.6, 6.7, 0.53], [10.33, 5.08, 11.21], [13.73, 13.56, 0.87], [7.55, 7.84, 7.59], [12.01, 0.0, 12.07], [5.08, 7.83, 6.3], [1.47, 14.54, 7.37]]}}, "density": {"method": "The volume that VASP's r²SCAN+rVV10 gave after the learned potential's quench.", "known_error": "It was about 4% under the measured density in 32 chalcogenide glasses and films.", "g_per_cm3": 5.57}, "thermal_conductivity": {"method": "Calculated by the harmonic theory of Allen and Feldman, in r²SCAN+rVV10 without spin, by our plane-wave PAW DFT code. That relaxed the cell's atoms again at its volume, to 0.003 eV/Å, and found its force constants by perturbation theory, at 300 eV and Γ. They were interpolated to 4×4×4 wavevectors. The long-ranged forces of the Born charges are left out in this cell, where the filled and empty levels at that k-point, which may be a defect's, lie within 0.5 eV, and the levels there are smeared by 0.05 eV. A mode's diffusivity sums its couplings to the others by the heat flux, and we gave that sum's delta function a Gaussian's standard deviation of 0.27 meV, which is four spacings of the lower half of the modes. The modes have Bose–Einstein statistics, and the structure is frozen at every temperature. Anharmonicity, the long free paths of sound waves, any electrons' heat and a film's interfaces are left out.", "known_error": "It usually reads low, and it failed its check on changes. For about 35 chalcogenide glasses and films at room temperature, it gave a median of about 0.75 of the measured value, and 0.6 to 1.15 for eight in ten. Most bulk selenides read about 0.7, as did Ge₂Sb₂Te₅, the best-measured film, while one laboratory's films and two Te-rich glasses mostly read high. It followed the changes among bulk Ge–Ga–Se glasses, but among like tellurides it did worse than assuming none. Other temperatures are unchecked, and many such glasses soften or crystallise below 600 K.", "at_300_k_w_per_m_k": 0.122, "along_x_y_and_z_at_300_k_w_per_m_k": [0.129, 0.12, 0.118], "by_temperature_w_per_m_k": {"100 K": 0.116, "150 K": 0.12, "200 K": 0.121, "250 K": 0.122, "300 K": 0.122, "400 K": 0.123, "500 K": 0.123, "600 K": 0.123}}, "run_times": ["r²SCAN+rVV10 relaxation, perturbation theory and Allen–Feldman sums in our DFT code (100 atoms): 3,715 s on 16 vCPUs (AMD EPYC)."]}